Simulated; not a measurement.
{"property": "adsorption energy", "adsorbate": "HfCl4", "adsorbate_name": "hafnium tetrachloride", "adsorbate_formula": "Cl4Hf", "surface": "bare cubic TaN(100), distorted", "series": ["Adsorption of compounds of Hf on bare cubic TaN(100), distorted, changing the ligands", "Adsorption of the compounds MCl4 on bare cubic TaN(100), distorted, changing the central atom M", "Adsorption of HfCl4 on the bare (100) faces of cubic nitrides and carbides, changing the compound"], "definition": "The energy of the slab with one adsorbate, less those of the relaxed clean slab and the free adsorbate, so that a negative one means binding. It has no zero-point, thermal or spin–orbit term.", "method": "Plane-wave PAW DFT, with a dipole correction and Gaussian smearing of 0.2 eV, extrapolated to none. r²SCAN+rVV10 relaxed the slabs at a cutoff of 570 eV with a Γ-centred 3×3 mesh. rev-vdW-DF2 and vdW-DF2 each relaxed the lowest structure and its references again, with no search of its own (so a looser form may be lower in it) and with the slab scaled to its own lattice, at 510 eV (570 for vdW-DF2). The free adsorbate is in a box, at Γ with 0.01 eV of smearing. The DFT code's cutoffs are the middle of a smooth edge, and its single points have its search for lower electronic states. The slab's runs have no spin.", "slab": "The slab was cut from the bulk crystal, with 3 atomic layers. The lowest is held at the bulk's places. The best arrangements from annealing with the learned potential PET-MAD-S were at most 0.01 eV lower in DFT. Its cell has 48 Ta and 48 N, and one adsorbate on one side, which is 0.65 per nm².", "search": "The learned potential PET-MAD with D3 and another learned potential proposed poses from 208 starts and 68 further moves. DFT took a few steps in 7 trials, and went on to relax 2. The search was for the whole molecule, and didn't look for its reactions, whose products may lie much lower. Starts were put in contact, so a barrier may lie between the gas and a structure here.", "known_errors": "Against 5 measured energies of small molecules on RuO₂, IrO₂ and TiN, r²SCAN+rVV10 failed our check. It missed them by 0.47 eV on average (41% of their mean), mostly binding too strongly. The other methods' errors in the energies were 31% in rev-vdW-DF2, 17% in vdW-DF2 and 36% in RPBE. None of those adsorbates had Cl or Hf. Against the RPA on its own structures, on Cu, Ru, Mo and TiN, r²SCAN+rVV10 bound molecules more strongly by 0.42 eV on average (44%, in 38 cases), and atoms and radicals by 0.45 eV (12%, in 17). rev-vdW-DF2 did so by 21% and 13%. In 70 random cases, two searches that were at least as thorough as this one differed by over 0.05 eV in five (by up to 1.2 eV, or about 50%), and in a sixth only one of them found a minimum with the molecule whole. So a lower structure is missed in a few per cent or more. In 25 cases, 1.3 to 2 times the area moved the energy by 0.02 eV on average (1%), and 0.19 at most. On ten metallic faces two more held layers moved CO's and O's energies by 0.06 eV on average (2%), and by 0.13 at most. ", "notes": ["Real cubic TaN has vacancies. This perfect, thin slab distorts, which lifts one top N in four and lowers the energy by about 0.17 eV for each top Ta. That pattern is this cell's, not a measured one, and an adsorbate can change it.", "The energies here count from a higher, metastable form."], "adsorption_energy_eV": {"r²SCAN+rVV10": -4.23, "rev-vdW-DF2": -3.69, "vdW-DF2": -2.77}, "agreement": "The 3 functionals agree on the sign. They span 1.46 eV, or 35% of r²SCAN+rVV10's value.", "log10_of_the_desorption_rate_per_s": {"about": "Only an estimate, which takes the binding energy for the barrier. Its prefactor of 1e16 per second is assumed, and could be off by two or three powers of ten. Each 0.1 eV of error in the energy is about another, and r²SCAN+rVV10 mostly binds too strongly, so the true rate is probably higher, and may lie outside the range. A reaction may come first.", "150 °C": {"r²SCAN+rVV10": -34, "range_over_the_functionals": [-34, -17]}, "300 °C": {"r²SCAN+rVV10": -21, "range_over_the_functionals": [-21, -8]}}, "in_r²SCAN+rVV10": {"geometry": {"about": "A bond here is a distance within 0.4 Å of the sum of two covalent radii, or 0.3 Å with H.", "binding": "Its Hf is bonded to 1 N of the surface; 4 of its Cl are each bonded to 1 Ta of the surface.", "bonds_to_the_surface": {"adsorbate Hf (which had bonds to 4 Cl) to surface N (which had bonds to 5 Ta)": {"ang": [2.07], "bond_index_ICOBI": [0.79]}, "adsorbate Cl (which had bonds to 1 Hf) to surface Ta (which had 5 N among its neighbours)": {"ang": [2.53, 2.53, 2.58, 2.58], "bond_index_ICOBI": [0.44, 0.44, 0.4, 0.4]}}, "height_of_its_lowest_Hf_over_the_outermost_N_ang": 1.64, "its_most_changed_bonds_free_and_adsorbed_ang": {"Hf–Cl": [[2.3, 2.511], [2.3, 2.51], [2.3, 2.47], [2.3, 2.469]]}, "largest_move_in_the_slab_but_for_H_ang": {"N": 0.55}, "shortest_distance_to_its_periodic_images_ang": 8.91}, "parts_of_the_energy_eV": {"straining_the_slab": 1.15, "straining_the_adsorbate": 2.98, "joining_the_two_in_those_shapes": -8.36}, "rVV10's_term_within_the_whole_eV": -0.82, "bader_charges_e": {"net_on_the_adsorbate's_atoms": -0.75, "at_its_closest_bonds_before_and_after": {"adsorbate Hf (which had bonds to 4 Cl)": [2.39, 2.01], "surface N (which had bonds to 5 Ta)": [-1.67, -1.88], "adsorbate Cl (which had bonds to 1 Hf)": [-0.6, -0.68], "surface Ta (which had 5 N among its neighbours)": [1.82, 1.78]}}, "dipole_of_the_free_adsorbate_debye": 0.01, "work_function_clean_and_covered_eV": [3.35, 3.6], "d_band_centre_of_the_clean_site_from_the_fermi_level_eV": {"Ta": 0.56}, "vibrations": {"about": "Harmonic and unscaled. The slab is fixed but for atoms bonded to the adsorbate (unless 6.5 or more times as heavy as their partner), so some modes are partly the slab's. The zero-point change is with all of it fixed. The adsorbed list has only modes with over 12% of their kinetic energy on the adsorbate, so it may lack the Hf–N stretching against the surface, in which mostly the slab's lighter atom moves. Modes against the surface are rough, and those under 100 cm⁻¹ aren't listed.", "free_per_cm": [398, 396, 396, 383, 103, 103, 103, 103, 103], "adsorbed_per_cm": [307, 298, 285, 272, 215, 205, 204, 189, 172, 153, 151, 148, 144, 139, 134, 131, 128, 126, 120, 114, 111, 108, 106], "change_of_zero_point_energy_on_adsorption_eV": 0.04}, "other_relaxed_structures": [{"binding": "Its Hf is bonded to 1 N and 1 Ta of the surface; 3 of its Cl are each bonded to 1 Ta of the surface.", "closest_bonds": ["adsorbate Hf (which had bonds to 4 Cl) to surface Ta (which had 5 N among its neighbours), 2.89 Å", "adsorbate Hf (which had bonds to 4 Cl) to surface N (which had bonds to 5 Ta), 2.22 Å"], "energy_from_the_same_zero_eV": -3.93}], "structure": {"about": "In Å, from the slab's nearest atom, with z along the outward normal.", "cell_ang": [[12.409, 0.0, 0.0], [0.0, 12.409, 0.0], [0.0, 0.0, 26.0]], "adsorbate": ["Hf -0.30 0.00 2.05", "Cl -2.03 1.71 2.47", "Cl 1.47 1.74 2.42", "Cl 1.47 -1.74 2.42", "Cl -2.03 -1.71 2.47"], "nearest_atoms_of_the_slab": ["N 0.00 0.00 0.00", "Ta -1.78 -1.45 -0.04", "Ta -1.78 1.45 -0.04", "Ta 1.40 -1.72 -0.15", "Ta 1.40 1.72 -0.15", "N 2.92 -3.20 0.01", "N 2.92 3.20 0.01", "N -3.35 -3.12 -0.08", "N -3.35 3.12 -0.08", "N -0.26 3.14 0.07", "N -0.26 -3.13 0.07", "N 2.95 0.00 -0.07", "N -3.45 0.00 -0.08"]}}, "as_the_other_functionals_relaxed_it": {"rev-vdW-DF2": {"lattice_longer_by_percent": 0.4, "bond_from_its_Hf_to_N_ang": 2.07}, "vdW-DF2": {"lattice_longer_by_percent": 2.9, "binding": "Its Hf is bonded to 1 N of the surface; 4 of its Cl are each bonded to 1 Ta of the surface. Within the slab 1 Ta–N bond formed.", "bond_from_its_Hf_to_N_ang": 2.01}}, "orbital_levels_from_the_vacuum_eV": {"about": "An empty level within 1.2 eV of the vacuum is left out.", "r²SCAN+rVV10": {"free_adsorbate": {"highest_filled": -8.66, "lowest_empty": -2.77}}}, "runs_below": "They are those on the slab with its adsorbate, and any that ran out of memory. The references' had like inputs, and are left out with their warnings. The first steps were stopped after six on purpose, which the DFT code can call a failure.", "run_times": ["run in the DFT code that needed more memory, 13 runs: 126 to 317 s each on 8 vCPUs (AMD EPYC, Intel Xeon).", "relaxations with a learned potential, and not DFT, 2 runs (101 atoms): 2 to 24 s each on one shared H100.", "anneals by molecular dynamics, and relaxations with a learned potential, and not DFT (101 atoms): 37 s on one shared H100.", "search for poses with the learned potential PET-MAD-S 1.6.0 and D3 (101 atoms): 1,005 s on 16 vCPUs (AMD EPYC).", "r²SCAN+rVV10 first steps from several poses in the DFT code, 2 runs (101 atoms): 923 to 1,374 s each on 16 vCPUs (AMD EPYC).", "r²SCAN+rVV10 relaxation, 2 runs (101 atoms): 204 to 688 s each on 16 vCPUs (AMD EPYC).", "r²SCAN+rVV10 forces at displaced structures, for vibrations, in the DFT code (101 atoms): 7,436 s on 16 vCPUs (AMD EPYC).", "r²SCAN+rVV10 single point, 2 runs (101 atoms): 322 to 631 s each on 16 vCPUs (AMD EPYC).", "rev-vdW-DF2 relaxation (101 atoms): 292 s on 16 vCPUs (AMD EPYC).", "rev-vdW-DF2 single point (101 atoms): 105 s on 16 vCPUs (AMD EPYC).", "vdW-DF2 relaxation (101 atoms): 549 s on 16 vCPUs (AMD EPYC).", "vdW-DF2 single point (101 atoms): 131 s on 16 vCPUs (AMD EPYC)."]}